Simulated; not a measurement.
{"material": "A free film of polar orthorhombic (Pca2₁) ZrO2 with (001) faces, 6 layers of cations thick, at its crystal's own lattice, with 1 × (F⁻ added on the polarisation's positive face and O replaced by F on its negative one) in the cell", "series": ["A free film of a compound in the phase polar orthorhombic (Pca2₁) with (001) faces, 6 layers of cations thick, at its crystal's own lattice, with 1 × (F⁻ added on the polarisation's positive face and O replaced by F on its negative one) in the cell. What changes is the compound.", "A free film of polar orthorhombic (Pca2₁) ZrO2 with (001) faces, 6 layers of cations thick, at its crystal's own lattice. What changes is what cancels the polarisation's bound charge.", "A free film of polar orthorhombic (Pca2₁) ZrO2 with (001) faces, at its crystal's own lattice, with 1 × (F⁻ added on the polarisation's positive face and O replaced by F on its negative one) in the cell. What changes is the thickness.", "A free film of polar orthorhombic (Pca2₁) ZrO2 with (001) faces, 6 layers of cations thick, at its crystal's own lattice, with n × (F⁻ added on the polarisation's positive face and O replaced by F on its negative one) in the cell. What changes is the number n."], "method": "Plane-wave PAW DFT in VASP 6.6.1, with static nuclei and a 600 eV cutoff, on a neutral periodic film of Zr12O23F2 with 14 Å of vacuum and a dipole correction. It was cut from the crystal's r²SCAN+rVV10 structure (indexed on a cell of 5.273, 5.062 and 5.085 Å at 90.0°, 90.0° and 90.0°), with a face of 5.062 × 5.273 Å at 90.0°. Energies are on a 2×2 k-mesh that is shifted off Γ. Levels are on a 2×2 one with Γ, which can miss a band's edge, and so are HSE06's energies, as differences from r²SCAN+rVV10's. One-shot HSE06 is HSE06's energy and levels on r²SCAN+rVV10's orbitals, without self-consistency. There is no vibrational energy, substrate or electrode. The learned potential PET-MAD, with an electrostatic term of ours, relaxed 768 arrangements of a face on 1 cut of the crystal, with the inside held, and then 25 whole films. It also relaxed 1 start made from the forms that like films take at another thickness or strain, in a smaller cell or in a like compound. With steps from PET-MAD, r²SCAN+rVV10 relaxed 1 structure. No larger cell was searched, and no other phase unless this film or a like one fell into it. Every atom was free, with no symmetry. The other functionals' values are single points on that structure and on its crystal's. By our own marks, a film keeps its phase if at most a twentieth of its middle layers' bonds break, as few are new, and as vectors they lie within 0.35 Å of the crystal's on average. A bond that moves by over 1.2 Å counts as broken.", "known_errors": ["We have no measured energy for this sort of ending.", "The crystals' ionisation energies in HSE06, one-shot or self-consistent, against 9 from photoemission on oxides and GaN: 7% off on average (our mark is 10%), and 3 are too large in size; the changes between them are 71% off (mark 50%), and 24 of 27 go the right way. This missed our marks.", "A search with twice the effort, from another seed, found a lower form, by over 0.02 J/m², in 3 of 34 films with an ending or moved ions that keep their phase. The largest gain was 0.09 J/m², or 8% of their mean surface energy.", "The records give the forms so found, but a film with no such start may have missed as much.", "In PBEsol, Quantum ESPRESSO's energies for each area differ from VASP's by 1.1% on average, in 82 of our bare films.", "On average over the 319 of our bare ZrO2 films that had both, one-shot HSE06 differs from self-consistent HSE06 by 0.2% in the energy for each area, +0.05 eV (+0.6%) in the ionisation energy and +0.12 eV (+2.4%) in the gap."], "doubts": ["Some of these results are doubtful; see the notes after them."], "thickness_at_the_crystal's_density_nm": 1.53, "r²SCAN+rVV10_phase": "Of the 42 bonds that its middle has as cut, it has broken 0, and it has made 0 new. As vectors they lie 0.07 Å from the crystal's. The coordination there is 6.8. So it keeps its phase.", "energies": {"about": "The film's energy over that of its crystal and the gases, for the area of its two faces, so it's their mean. The cell takes up 2 HF and gives off 1 H2O, as free molecules at 0 K.", "surface_energy_J_per_m2": {"r²SCAN+rVV10": 1.194, "r²SCAN": 0.992, "PBEsol": 0.965, "LDA": 1.102, "one-shot HSE06": 0.945, "HSE06": 0.943, "spread_as_percent_of_the_main_value": 21}, "the_compound's_usual_phase": "monoclinic (P2₁/c)", "the_film's_energy_over_that_phase's_crystal_and_the_gases_meV_per_cation": {"r²SCAN+rVV10": 366.3, "r²SCAN": 325.4, "PBEsol": 320.2, "LDA": 346.2, "one-shot HSE06": 324.8, "HSE06": 324.5}, "its_own_crystal's_part_of_that_meV_per_cation": {"r²SCAN+rVV10": 34.8, "r²SCAN": 50.0, "PBEsol": 52.3, "LDA": 40.1, "one-shot HSE06": 62.4, "HSE06": 62.7}, "energy_of_the_change_from_the_bare_film_eV": {"for": "each pair of charges", "r²SCAN+rVV10": -1.76, "r²SCAN": -1.447, "PBEsol": -1.361, "LDA": -1.982, "one-shot HSE06": -1.104, "HSE06": -1.109, "methods_agree_on_the_sign": "yes"}}, "r²SCAN+rVV10_stress": {"about": "The film's stress beyond its crystal's, as the mean of its two faces. It's positive where a face would shrink, and x is along the cell's first axis.", "surface_stress_N_per_m": {"xx": 1.91, "yy": -0.43, "xy": 2.33}}, "r²SCAN+rVV10_polarisation": {"the_crystal's_bound_charge_by_formal_charges": "0.91 e on each face of the cell (55 μC/cm²), positive on the bottom", "opposite_charge_of_the_moved_ions_e": 1, "cations'_mean_shift_against_the_anions_along_x_y_and_the_normal_A": {"in_the_crystal": [0.0, 0.0, -0.289], "in_the_film's_middle": [0.0, -0.002, -0.322]}, "about_that_shift": "The film's is the crystal's, plus the mean change in each middle cation's offset from the centre of the 8 anions that are its nearest in the unstrained crystal.", "that_shift_in_the_middle_along_the_crystal's_as_percent_of_it": 111}, "levels_eV": {"the_top's_vacuum_over_the_bottom's": {"r²SCAN+rVV10": 1.08, "r²SCAN": 1.08, "PBEsol": 1.02, "LDA": 1.03, "HSE06": 1.05}, "about_the_edges": "Against the vacuum beside each face. The film's own edges are its last filled and first empty levels, wherever in the film they lie. The crystal's edges are those of the bulk, placed by the mean potential at the middle layers' cations, so they leave out surface states and confinement.", "the_film's_own_edges": {"r²SCAN+rVV10": {"top": {"ionisation_energy": 7.3, "electron_affinity": 3.77}, "bottom": {"ionisation_energy": 6.23, "electron_affinity": 2.7}, "gap": 3.53}, "one-shot HSE06": {"top": {"ionisation_energy": 8.08, "electron_affinity": 3.31}, "bottom": {"ionisation_energy": 7.01, "electron_affinity": 2.24}, "gap": 4.77}, "HSE06": {"top": {"ionisation_energy": 8.07, "electron_affinity": 3.34}, "bottom": {"ionisation_energy": 7.01, "electron_affinity": 2.29}, "gap": 4.73}}, "the_crystal's_edges": {"r²SCAN+rVV10": {"top": {"ionisation_energy": 7.67, "electron_affinity": 3.29}, "bottom": {"ionisation_energy": 6.6, "electron_affinity": 2.22}, "gap": 4.38}, "one-shot HSE06": {"top": {"ionisation_energy": 8.42, "electron_affinity": 2.81}, "bottom": {"ionisation_energy": 7.34, "electron_affinity": 1.74}, "gap": 5.61}, "HSE06": {"top": {"ionisation_energy": 8.38, "electron_affinity": 2.88}, "bottom": {"ionisation_energy": 7.33, "electron_affinity": 1.82}, "gap": 5.51}}}, "r²SCAN+rVV10_structure": {"about": "Coordinations are Hoppe's effective ones, with their weighted bond lengths. An anion's charge is Bader's, with its hydrogens'. A face's anions are those down to 1.2 Å under its outer layer of cations.", "space_group_within_0.05_A": "P1", "its_cut_leaves_two_like_faces": false, "the_crystal": {"coordination": 6.8, "bond_A": 2.148, "bader_charge_e": 2.68, "anions": ["4 O on 3 cations at 2.12 Å, -1.33 e", "4 O on 4 cations at 2.19 Å, -1.35 e"]}, "layers_of_cations_from_the_top": {"coordination": [5.7, 6.6, 6.8, 6.8, 6.9, 5.4], "bond_A": [2.101, 2.149, 2.15, 2.149, 2.158, 2.076], "bader_charge_e": [2.65, 2.68, 2.68, 2.68, 2.68, 2.65]}, "spacings_between_them_A": [2.516, 2.553, 2.525, 2.521, 2.406], "their_changes_from_the_crystal's_percent": [-1.0, 0.4, -0.7, -0.8, -5.3], "each_face's_anions_and_any_foreign_ones_inside": {"top": ["1 F on 2 cations at 2.15 Å, -0.77 e", "1 O on 2 cations at 1.99 Å, -1.20 e", "2 O on 3 cations at 2.18 Å, -1.35 e"], "bottom": ["1 F on 2 cations at 2.25 Å, -0.79 e", "1 O on 2 cations at 2.02 Å, -1.29 e", "1 O on 3 cations at 2.17 Å, -1.26 e", "2 O on 4 cations at 2.20 Å, -1.36 e"]}, "cell_A": [[5.062, 0.0, 0.0], [0.0, 5.273, 0.0], [0.0, 0.0, 29.1]], "fractional_positions": {"F": "0.4662 0.2768 0.7595; 0.4344 0.2200 0.2405", "O": "0.5034 0.7796 0.7558; 0.9233 0.3674 0.6979; 0.0532 0.8608 0.6949; 0.4514 0.2343 0.6733; 0.5305 0.7374 0.6702; 0.9206 0.1276 0.6071; 0.0723 0.6279 0.6067; 0.4584 0.2656 0.5865; 0.5373 0.7651 0.5853; 0.0759 0.8728 0.5206; 0.9233 0.3709 0.5202; 0.4579 0.2345 0.4990; 0.5411 0.7355 0.4979; 0.0845 0.6204 0.4360; 0.9182 0.1227 0.4337; 0.4565 0.2603 0.4124; 0.5434 0.7615 0.4097; 0.0869 0.8838 0.3537; 0.8938 0.3999 0.3527; 0.4294 0.2467 0.3266; 0.5275 0.7410 0.3190; 0.8702 0.1002 0.2821; 0.0636 0.6295 0.2658", "Zr": "0.6990 0.0149 0.7161; 0.2879 0.5439 0.7160; 0.7412 0.4628 0.6308; 0.2608 0.9690 0.6284; 0.7291 0.0298 0.5420; 0.2695 0.5312 0.5418; 0.7341 0.4645 0.4552; 0.2647 0.9676 0.4550; 0.2646 0.5324 0.3700; 0.7238 0.0359 0.3669; 0.2284 0.9685 0.2859; 0.7393 0.4502 0.2856"}}, "notes_on_the_results": {"doubts": ["The bare film leaves this phase, so the energy of the change from it includes that, and is only rough. "]}, "run_times": ["a crystal's r²SCAN+rVV10 relaxation in VASP, with steps from PET-MAD, 2 runs (12 atoms): 274 to 1,361 s each on 16 vCPUs (AMD EPYC).", "a search of the faces with the learned potential PET-MAD, 5 runs (36 to 37 atoms): 208 to 636 s each on 16 vCPUs (AMD EPYC, Intel Xeon).", "a film's r²SCAN+rVV10 relaxation in VASP, with steps from PET-MAD, 13 runs (36 to 37 atoms): 654 to 2,523 s each on 16 vCPUs (AMD EPYC, Intel Xeon).", "relaxations with the learned potential PET-MAD, 3 runs (36 to 37 atoms): 32 to 82 s each on 8 vCPUs (AMD EPYC, Intel Xeon).", "a film's single points in VASP, in r²SCAN+rVV10, r²SCAN, PBEsol and the LDA, with Bader's charges by critic2, 2 runs (36 to 37 atoms): 558 to 597 s each on 16 vCPUs (AMD EPYC).", "a film's one-shot HSE06 single point in VASP, after one in r²SCAN+rVV10, 2 runs (36 to 37 atoms): 341 to 393 s each on 16 vCPUs (AMD EPYC).", "a film's HSE06 single point in VASP, after one in r²SCAN+rVV10, 2 runs (36 to 37 atoms): 1,813 to 2,070 s each on 32 vCPUs (AMD EPYC).", "a crystal's single points in VASP, in r²SCAN+rVV10, r²SCAN, PBEsol and the LDA, with Bader's charges by critic2 (12 atoms): 222 s on 8 vCPUs (AMD EPYC).", "a crystal's one-shot HSE06 single point in VASP, after one in r²SCAN+rVV10, 3 runs (12 atoms): 152 to 197 s each on 8 vCPUs (AMD EPYC).", "a crystal's HSE06 single point in VASP, after one in r²SCAN+rVV10 (12 atoms): 718 s on 16 vCPUs (AMD EPYC).", "a crystal's single points in VASP, in r²SCAN+rVV10, r²SCAN, PBEsol and the LDA, with Bader's charges by critic2, 2 runs (12 atoms): 179 to 240 s each on 16 vCPUs (AMD EPYC).", "a crystal's HSE06 single point in VASP, after one in r²SCAN+rVV10, 2 runs (12 atoms): 1,148 to 1,197 s each on 32 vCPUs (AMD EPYC).", "a molecule's r²SCAN+rVV10 relaxation in VASP, and its single points in the other functionals, 2 runs (2 to 3 atoms): 457 to 496 s each on 16 vCPUs (AMD EPYC)."]}